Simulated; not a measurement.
{"material": "amorphous Ge₅₀Se₂₄Te₁₇S₉", "nominal_atomic_percent": {"Ge": 50.0, "S": 9.0, "Se": 24.0, "Te": 17.0}, "how_its_cells_were_made": "A learned potential (a NEP) cooled 6 melts of about 100 atoms (starting temperature 1200 K) at 0.7 K/ps, under 0.3 GPa, and another, PET-MAD, annealed them. VASP, in r²SCAN+rVV10 without spin, then relaxed each glass's atoms and volume at 0 K. The melts were cooled under a load, which was chosen to bring six trial glasses near their measured densities. So fast a quench leaves more disorder than a real glass has, and the composition may really crystallise or unmix.", "cell": "Number 2 of 6. One cell's values scatter about the glass's.", "atoms_in_the_cell": {"Ge": 50, "S": 9, "Se": 24, "Te": 17}, "structure": {"method": "A learned potential's quench, last relaxed in r²SCAN+rVV10 by our DFT code.", "cubic_cell_side_angstrom": 14.032, "positions_angstrom": {"Ge": [[5.97, 2.72, 9.95], [13.78, 2.8, 1.86], [1.33, 13.02, 10.2], [1.86, 12.56, 3.8], [7.5, 10.47, 3.54], [8.81, 13.34, 11.06], [1.48, 1.09, 13.16], [1.68, 3.13, 10.08], [6.92, 6.72, 6.02], [9.57, 3.09, 2.91], [12.21, 0.09, 6.22], [4.62, 9.91, 5.49], [1.89, 4.91, 7.21], [9.76, 13.03, 8.75], [1.27, 4.31, 3.17], [2.79, 5.7, 1.73], [11.73, 4.32, 2.14], [7.95, 6.11, 9.26], [5.04, 5.02, 4.96], [13.73, 8.03, 1.47], [9.84, 2.37, 5.29], [13.55, 10.39, 12.01], [4.27, 9.19, 3.12], [3.91, 1.57, 12.82], [13.99, 7.29, 9.59], [1.92, 1.05, 7.48], [5.29, 0.13, 4.13], [4.22, 1.69, 2.34], [11.48, 7.8, 9.41], [10.01, 3.95, 7.46], [2.58, 10.13, 1.46], [6.53, 12.39, 11.26], [13.86, 13.64, 0.2], [0.84, 11.34, 13.95], [11.96, 13.85, 12.51], [8.91, 13.99, 5.16], [9.57, 4.88, 12.78], [3.22, 9.1, 7.65], [10.33, 7.25, 6.15], [8.89, 1.67, 11.63], [10.81, 7.76, 0.33], [9.87, 10.7, 6.23], [3.96, 4.1, 12.57], [11.08, 8.66, 3.19], [2.77, 3.95, 5.12], [3.6, 5.13, 9.02], [5.19, 9.19, 11.97], [7.94, 2.85, 13.74], [2.97, 6.12, 11.35], [5.89, 3.24, 3.47]], "S": [[7.84, 4.79, 7.08], [0.59, 1.24, 11.05], [6.06, 4.22, 11.59], [4.79, 3.38, 8.19], [11.59, 5.58, 6.79], [6.32, 9.21, 2.14], [6.9, 9.95, 5.63], [13.6, 0.56, 2.21], [7.68, 4.2, 2.42]], "Se": [[12.94, 12.39, 10.67], [3.35, 12.49, 1.91], [8.44, 6.97, 13.54], [2.31, 1.61, 5.1], [11.83, 9.07, 5.72], [0.73, 3.3, 13.78], [0.62, 5.36, 11.06], [4.77, 4.86, 0.69], [7.38, 12.98, 3.34], [8.73, 8.05, 7.78], [1.82, 7.36, 0.34], [12.27, 2.11, 4.96], [11.29, 1.91, 11.48], [11.21, 0.84, 8.25], [2.41, 12.18, 12.26], [10.07, 12.39, 12.86], [9.66, 10.58, 2.57], [8.19, 2.31, 9.36], [3.7, 6.83, 3.72], [11.8, 5.43, 13.95], [10.98, 12.61, 4.79], [6.47, 1.84, 5.42], [10.98, 11.07, 8.35], [7.93, 13.06, 7.18]], "Te": [[0.04, 3.14, 7.96], [5.06, 7.22, 8.23], [6.0, 11.36, 13.5], [11.34, 8.92, 11.9], [5.99, 10.44, 9.61], [5.85, 0.88, 0.36], [0.96, 7.34, 7.03], [0.61, 9.93, 3.33], [10.52, 5.38, 10.23], [4.71, 0.42, 10.55], [1.41, 9.25, 10.55], [4.01, 12.51, 5.82], [0.32, 12.97, 6.9], [13.38, 6.12, 3.46], [7.76, 8.5, 11.39], [9.75, 1.3, 1.08], [9.19, 6.84, 3.88]]}}, "density": {"method": "The volume that VASP's r²SCAN+rVV10 gave after the learned potential's quench.", "known_error": "It was about 4% under the measured density in 32 chalcogenide glasses and films.", "g_per_cm3": 4.8}, "thermal_conductivity": {"method": "Calculated by the harmonic theory of Allen and Feldman, in r²SCAN+rVV10 without spin, by our plane-wave PAW DFT code. That relaxed the cell's atoms again at its volume, to 0.003 eV/Å, and found its force constants by perturbation theory, at 300 eV and Γ. They were interpolated to 4×4×4 wavevectors, with the long-ranged forces of the Born charges. A mode's diffusivity sums its couplings to the others by the heat flux, and we gave that sum's delta function a Gaussian's standard deviation of 0.42 meV, which is four spacings of the lower half of the modes. The modes have Bose–Einstein statistics, and the structure is frozen at every temperature. Anharmonicity, the long free paths of sound waves, any electrons' heat and a film's interfaces are left out.", "known_error": "It usually reads low, and it failed its check on changes. For about 35 chalcogenide glasses and films at room temperature, it gave a median of about 0.75 of the measured value, and 0.6 to 1.15 for eight in ten. Most bulk selenides read about 0.7, as did Ge₂Sb₂Te₅, the best-measured film, while one laboratory's films and two Te-rich glasses mostly read high. It followed the changes among bulk Ge–Ga–Se glasses, but among like tellurides it did worse than assuming none. Other temperatures are unchecked, and many such glasses soften or crystallise below 600 K.", "at_300_k_w_per_m_k": 0.185, "along_x_y_and_z_at_300_k_w_per_m_k": [0.178, 0.196, 0.182], "by_temperature_w_per_m_k": {"100 K": 0.166, "150 K": 0.177, "200 K": 0.182, "250 K": 0.184, "300 K": 0.185, "400 K": 0.187, "500 K": 0.187, "600 K": 0.188}}, "dielectric_response": {"method": "Perturbation theory in r²SCAN+rVV10 by our DFT code, on one shifted k-point, with the ions' part from the harmonic modes at Γ. One soft mode can dominate that part in a cell.", "known_error": "These weren't checked against measurements, and defect levels in a quenched cell's gap can inflate them. In 99 chalcogenide cells the electronic constant was a median 6% above that of a method in VASP, and the static one 9%. In this cell, the program warned that the k-points may be too few for this response.", "electronic_dielectric_constant": 14.2, "static_dielectric_constant": 25.2, "mean_born_charges_e": {"Ge": 1.95, "S": -2.2, "Se": -2.16, "Te": -1.5}}, "run_times": ["r²SCAN+rVV10 relaxation, perturbation theory with a field and Allen–Feldman sums in our DFT code (100 atoms): 878 s on 16 vCPUs (AMD EPYC)."]}